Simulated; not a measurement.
{"subject": "A step of wet etching: the Si–O bond of SiF₃–OAl(OH)₃⁻, attacked in water by water, helped by H₃PO₄, with 3 further water molecules", "context": "The cluster is a free molecule that stands for one site of a silicate of Al, with no lattice to hold it. A metal starts with at most four neighbours here, fewer than it has in many solids, and so may react far more easily than its film. Its levels include its uptake of water, which is taken to be fast, so they aren't like for like with a nonmetal's. It can take up only the case's own few waters, which it shares with any second metal, so it may still have too few. The etchant is met in hot phosphoric acid. Clusters and etchants are crossed systematically, so this needn't be a workable etch, and one step's rate isn't a film's etch rate.", "cluster_smiles": "[OH][Al-]([OH])([OH])[O:2][Si:1](F)(F)F", "etchant_smiles": "[OH2:3].OP(O)(O)=O", "numbered_atoms": "1 is the centre, 2 leaves it, and 3 or an atom like it attacks. Protons on N, O, S and halogens are free to move, so the names are of the starting forms.", "total_charge": -1, "method": {"search": "A learned potential (OrbMol-v2), with a correction for the solvent that we fitted to DFT, searched at random for the complexes, intermediates and saddles, with protons passing directly or by way of the other molecules. It kept only paths on which the named etchant breaks the named bond, though a water may bind the centre too, and which leave the cluster's other bonds whole. So an attack by another of the molecules, on another bond or on a capping group may be faster. It also left out structures with a further bridge to a metal, which can be much lower. Most of that search ran on a quicker network that we taught to copy the potential, which then refined the lowest. A second search tried more of the waters on each metal, and other ways of sharing them and their protons, at the minima and saddles of the likelier paths, and a third did so again at those that then seemed to decide the barrier. DFT converged those that seemed clearly lower, and ωB97M-V chose among them. B3LYP-D4 binds each of a metal's ligands about 10 kJ/mol more weakly than ωB97M-V. That, and its liking for H₃O⁺, were then allowed for in choosing those forms, the paths and the side wells. All structures are closed shells, so no path by way of radicals, or of the solid's own electrons and holes, was searched.", "structures_and_vibrations": "B3LYP-D4 in PySCF, in a C-PCM continuum of water with SMD's radii (but at least 2 Å for metals), then converged the lowest candidates, followed each saddle downhill to both its ends by relaxations in short steps, and gave the vibrations, by differences of its forces. Its basis is def2-SVP on H to F, and def2-TZVP on heavier atoms without the main groups' f functions, with diffuse functions on N, chalcogens and halogens. Every structure, vibration and energy here is from DFT or beyond. ", "energies": "Final energies are single points by PySCF, in the def2-TZVPD basis with density fitting, in SMD's continuum of water at 25 °C, with SMD18's radii for Br and I and at least 2 Å for each metal. Elements past Kr have def2's scalar-relativistic core potentials, and there is no other relativity, no spin–orbit coupling and no counterpoise correction. The second continuum is C-PCM, with 1.2 times the van der Waals radii (1.32 Å for H, and at least 2.4 Å for metals) and no surface tensions. The values in a vacuum are on the same structures. There most ions with two or more negative charges don't bind their last electrons, which only the basis holds in. CCSD(T) is a composite estimate of its basis limit in a vacuum, with ωB97M-V's solvation energy added: Hartree–Fock in quadruple zeta, MP2's correlation extrapolated from triple and quadruple zeta (both by PySCF), and Psi4's DLPNO-CCSD(T) less its local MP2 in triple zeta, with its normal cut-offs, but for a tight one on pairs and looser ones on triples. The bases are jun-cc-pV(n+d)Z for H, B to F and Al to Cl, cc-pwCVnZ for the d block, and aug-cc-pwCVnZ less its highest diffuse shell for the heavier p block, with core potentials from Cu on. The d block's outer cores and the heavier p block's d shells are correlated, and other cores are frozen. On 14 small reactions of ours, the local approximation was 0.014 eV (0.6% of their mean size) from canonical CCSD(T) on average, and at most 0.04 eV (3%), and bound every complex a little too weakly.", "charges_and_bond_orders": "Charges, Wiberg's bond orders (both in intrinsic atomic orbitals) and frontier levels are ωB97M-V's in SMD. Atoms are numbered by their lines in that point's own structure, and angles are in degrees.", "free_energies": "A free energy adds to each method's energy the zero-point and thermal terms of a rigid rotor and harmonic oscillator, with Grimme's free-rotor entropy for soft modes, at 1 mol/L. Each state is the lowest arrangement that was found for it, with no symmetry number or entropy of conformers, so values are for one bond. Changes of conformer and of hydrogen bonds, the moves of protons away from an intermediate's centre or within the reactants' and products' complexes, and a metal's uptake of water are all taken to be fast.", "barriers_and_rates": "The barrier is the largest rise in free energy along the path, from the separate reactants, their complex, or any intermediate that is reached before that rise's top. B3LYP-D4, with estimated thermal terms, judges which minima off the path are so reached. But where such a minimum seemed deep enough to raise the barrier, and its way in lay within about 30 kJ/mol of that top, ωB97M-V at 25 °C settles it for all methods. Every method's barrier is along the path that is lowest by ωB97M-V, which needn't be its own lowest. Rates are Eyring's, with no tunnelling or recrossing. The continuum is that of pure water at 25 °C at every temperature, which is a rough stand-in for a hot or concentrated bath, and its own entropy is counted in the energy. Bringing molecules together costs a gas's entropy here, so a barrier from the separate reactants probably grows too fast with temperature, by roughly 15 kJ/mol in 100 K, and these rates give no reliable activation energy."}, "known_errors": "These calculations missed their check against measurements, in every method. On 31 measured rates of molecules in water, ωB97M-V's barriers are 13 kJ/mol (17%) off on average, which is over a hundredfold in rate. It orders 49 of 53 clearly different pairs of molecules' rates rightly, but its differences are about as far off as the measured ones are large. Against 19 etch rates of Si, Ge and their compounds, each taken as one site's barrier, it's 27 kJ/mol (30%) off, and orders only 16 of 21 clear pairs rightly, so it doesn't predict selectivities. Its 22 activation energies are 30 kJ/mol (51%) too low on average. No molecule tested an oxidation, fluoride's attack on Si, or any bond of Si or Ge but Si–O, and nothing tested HfO₂, ZrO₂, a low-k film or any III–V compound but AlN. For Si–O bonds, ωB97M-V's barriers are 13 kJ/mol (19%) too high on average for four methylsiloxanes with H₃O⁺ and OH⁻, but 30 (30%) too low against six etch rates of silica. Water's own path also runs in such a bath, so a barrier above water's doesn't mean that this etchant slows the step. In our own tests, three new searches in place of the one, with an earlier and less thorough way of following them up, moved 102 barriers by 4 kJ/mol (6%) on average, 13 of them by over 10, and by at most 26. Converging and vibrating the structures again in a triple-zeta basis on every atom moved 21 smaller cases' barriers by 1.2 kJ/mol (1.4%) on average, and by at most 4. The forces leave out the grid's response. Adding it, on a finer grid, moved 34 structures' free energies by 0.3 kJ/mol on average (0.4% of a typical barrier), and by at most 3.", "separate_reactants": {"about": "The zero of every level is the cluster alone at 1 mol/L, and the etchant together with its waters at 1 mol/L, each in the continuum. Its metal has taken up no more water there, so the other levels include any that it then binds.", "cluster": {"centre": "Si6", "centre's_charge": 2.12, "centre's_neighbours": [{"atoms": "Si6–O5", "group": "O(Al), which leaves", "length_ang": 1.558, "bond_order": 0.91, "charge": -1.07, "hydrogen_bonds_accepted": 0}, {"atoms": "Si6–F7", "group": "F", "length_ang": 1.598, "bond_order": 0.64, "charge": -0.58, "hydrogen_bonds_accepted": 0, "angle_from_the_leaving_atom": 114}, {"atoms": "Si6–F8", "group": "F", "length_ang": 1.596, "bond_order": 0.64, "charge": -0.58, "hydrogen_bonds_accepted": 0, "angle_from_the_leaving_atom": 113}, {"atoms": "Si6–F9", "group": "F", "length_ang": 1.598, "bond_order": 0.64, "charge": -0.58, "hydrogen_bonds_accepted": 0, "angle_from_the_leaving_atom": 114}], "highest_filled_eV": -10.439, "lowest_empty_eV": 0.563}, "etchant_with_its_waters": {"molecules": "H₃PO₄ + 4 H₂O", "highest_filled_eV": -11.133}}, "mechanism": "associative: the centre takes a new group, and the bond breaks afterwards", "lowest_path_found": [{"point": "the reactants' complex", "molecules": "AlSiH₄O₄F₃ + H₂PO₄⁻ + 4 H₂O", "free_energy_at_25_C_kJ_per_mol": {"ωB97M-V": -0.7, "PBE0-D3(BJ)": -11.2, "r²SCAN-D4": -12.4, "LC-ωPBE-D3(BJ)": -4.4, "ωB97M-V in C-PCM": 1.4}, "energy_without_thermal_terms_by_ωB97M-V_kJ_per_mol": -73.2, "centre": "Si6", "centre's_charge": 2.12, "centre's_neighbours": [{"atoms": "Si6–O5", "group": "O(Al), which leaves", "length_ang": 1.569, "bond_order": 0.87, "charge": -1.05, "hydrogen_bonds_accepted": 1}, {"atoms": "Si6–F7", "group": "F", "length_ang": 1.592, "bond_order": 0.65, "charge": -0.57, "hydrogen_bonds_accepted": 0, "angle_from_the_leaving_atom": 114}, {"atoms": "Si6–F8", "group": "F", "length_ang": 1.591, "bond_order": 0.65, "charge": -0.57, "hydrogen_bonds_accepted": 0, "angle_from_the_leaving_atom": 111}, {"atoms": "Si6–F9", "group": "F", "length_ang": 1.591, "bond_order": 0.65, "charge": -0.57, "hydrogen_bonds_accepted": 0, "angle_from_the_leaving_atom": 114}]}, {"point": "saddle 1", "what": "Between the two ends of its descents, Si6–O18 forms and H25 moves from O18 to O1.", "unstable_mode_per_cm": "178i", "that_mode_mostly_changes": ["Si6–O18"], "free_energy_at_25_C_kJ_per_mol": {"ωB97M-V": 24.1, "PBE0-D3(BJ)": 30.9, "r²SCAN-D4": 14.8, "LC-ωPBE-D3(BJ)": 24.9, "ωB97M-V in C-PCM": 18.2}, "energy_without_thermal_terms_by_ωB97M-V_kJ_per_mol": -56.0, "centre": "Si6", "centre's_charge": 2.02, "centre's_neighbours": [{"atoms": "Si6–O5", "group": "O(Al), which leaves", "length_ang": 1.572, "bond_order": 0.9, "charge": -1.06, "hydrogen_bonds_accepted": 0}, {"atoms": "Si6–F7", "group": "F", "length_ang": 1.657, "bond_order": 0.56, "charge": -0.62, "hydrogen_bonds_accepted": 0, "angle_from_the_leaving_atom": 102}, {"atoms": "Si6–F8", "group": "F", "length_ang": 1.622, "bond_order": 0.6, "charge": -0.59, "hydrogen_bonds_accepted": 0, "angle_from_the_leaving_atom": 122}, {"atoms": "Si6–F9", "group": "F", "length_ang": 1.619, "bond_order": 0.61, "charge": -0.59, "hydrogen_bonds_accepted": 0, "angle_from_the_leaving_atom": 122}, {"atoms": "Si6–O18", "group": "OH₂", "length_ang": 2.169, "bond_order": 0.26, "charge": -0.73, "hydrogen_bonds_accepted": 1, "angle_from_the_leaving_atom": 86}], "other_changing_bonds": [{"atoms": "O1–H25", "length_ang": 1.455, "bond_order": 0.23}, {"atoms": "O18–H25", "length_ang": 1.05, "bond_order": 0.61}]}, {"point": "intermediate 1", "what": "an adduct", "molecules": "AlSiH₁₀O₇F₃ + H₂PO₄⁻ + H₂O", "free_energy_at_25_C_kJ_per_mol": {"ωB97M-V": -4.7, "PBE0-D3(BJ)": 6.7, "r²SCAN-D4": -11.2, "LC-ωPBE-D3(BJ)": -5.4, "ωB97M-V in C-PCM": 5.8}, "energy_without_thermal_terms_by_ωB97M-V_kJ_per_mol": -101.1, "centre": "Si6", "centre's_charge": 1.96, "centre's_neighbours": [{"atoms": "Si6–O5", "group": "O(Al), which leaves", "length_ang": 1.627, "bond_order": 0.75, "charge": -1.04, "hydrogen_bonds_accepted": 1}, {"atoms": "Si6–F7", "group": "F", "length_ang": 1.648, "bond_order": 0.58, "charge": -0.6, "hydrogen_bonds_accepted": 0, "angle_from_the_leaving_atom": 118}, {"atoms": "Si6–F8", "group": "F", "length_ang": 1.786, "bond_order": 0.43, "charge": -0.62, "hydrogen_bonds_accepted": 1, "angle_from_the_leaving_atom": 92}, {"atoms": "Si6–F9", "group": "F", "length_ang": 1.723, "bond_order": 0.48, "charge": -0.63, "hydrogen_bonds_accepted": 1, "angle_from_the_leaving_atom": 94}, {"atoms": "Si6–O18", "group": "OH", "length_ang": 1.663, "bond_order": 0.73, "charge": -0.92, "hydrogen_bonds_accepted": 0, "angle_from_the_leaving_atom": 122}]}, {"point": "saddle 2", "what": "Between the two ends of its descents, H25 moves from O4 to O15 and H26 moves from O14 to O5.", "unstable_mode_per_cm": "510i", "that_mode_mostly_changes": ["O14–H26", "O5–H26"], "free_energy_at_25_C_kJ_per_mol": {"ωB97M-V": 4.9, "PBE0-D3(BJ)": 9.0, "r²SCAN-D4": -9.5, "LC-ωPBE-D3(BJ)": 0.6, "ωB97M-V in C-PCM": 5.5}, "energy_without_thermal_terms_by_ωB97M-V_kJ_per_mol": -80.8, "centre": "Si6", "centre's_charge": 2.0, "centre's_neighbours": [{"atoms": "Si6–O5", "group": "OH(Al), which leaves", "length_ang": 1.666, "bond_order": 0.66, "charge": -0.93, "hydrogen_bonds_accepted": 0}, {"atoms": "Si6–F7", "group": "F", "length_ang": 1.738, "bond_order": 0.46, "charge": -0.61, "hydrogen_bonds_accepted": 1, "angle_from_the_leaving_atom": 92}, {"atoms": "Si6–F8", "group": "F", "length_ang": 1.696, "bond_order": 0.52, "charge": -0.65, "hydrogen_bonds_accepted": 0, "angle_from_the_leaving_atom": 94}, {"atoms": "Si6–F9", "group": "F", "length_ang": 1.637, "bond_order": 0.61, "charge": -0.59, "hydrogen_bonds_accepted": 0, "angle_from_the_leaving_atom": 118}, {"atoms": "Si6–O18", "group": "OH", "length_ang": 1.679, "bond_order": 0.68, "charge": -0.89, "hydrogen_bonds_accepted": 1, "angle_from_the_leaving_atom": 116}], "other_changing_bonds": [{"atoms": "O4–H25", "length_ang": 1.484, "bond_order": 0.21}, {"atoms": "O5–H26", "length_ang": 1.165, "bond_order": 0.44}, {"atoms": "O14–H26", "length_ang": 1.258, "bond_order": 0.38}, {"atoms": "O15–H25", "length_ang": 1.045, "bond_order": 0.63}]}, {"point": "intermediate 2", "what": "an adduct", "molecules": "AlSiH₆O₅F₃ + H₂PO₄⁻ + 3 H₂O", "free_energy_at_25_C_kJ_per_mol": {"ωB97M-V": -1.6, "PBE0-D3(BJ)": -7.9, "r²SCAN-D4": -16.0, "LC-ωPBE-D3(BJ)": -7.6, "ωB97M-V in C-PCM": -3.9}, "energy_without_thermal_terms_by_ωB97M-V_kJ_per_mol": -81.2, "centre": "Si6", "centre's_charge": 2.02, "centre's_neighbours": [{"atoms": "Si6–O5", "group": "OH(Al), which leaves", "length_ang": 1.705, "bond_order": 0.58, "charge": -0.9, "hydrogen_bonds_accepted": 0}, {"atoms": "Si6–F7", "group": "F", "length_ang": 1.704, "bond_order": 0.48, "charge": -0.61, "hydrogen_bonds_accepted": 0, "angle_from_the_leaving_atom": 87}, {"atoms": "Si6–F8", "group": "F", "length_ang": 1.633, "bond_order": 0.61, "charge": -0.59, "hydrogen_bonds_accepted": 0, "angle_from_the_leaving_atom": 119}, {"atoms": "Si6–F9", "group": "F", "length_ang": 1.685, "bond_order": 0.53, "charge": -0.64, "hydrogen_bonds_accepted": 0, "angle_from_the_leaving_atom": 90}, {"atoms": "Si6–O16", "group": "OH", "length_ang": 1.665, "bond_order": 0.7, "charge": -0.89, "hydrogen_bonds_accepted": 1, "angle_from_the_leaving_atom": 120}]}, {"point": "saddle 3", "what": "Between the two ends of its descents, Si6–O10 forms.", "unstable_mode_per_cm": "77i", "that_mode_mostly_changes": ["Si6–O10"], "free_energy_at_25_C_kJ_per_mol": {"ωB97M-V": 25.2, "PBE0-D3(BJ)": 26.3, "r²SCAN-D4": 15.4, "LC-ωPBE-D3(BJ)": 23.3, "ωB97M-V in C-PCM": 24.6}, "energy_without_thermal_terms_by_ωB97M-V_kJ_per_mol": -53.9, "centre": "Si6", "centre's_charge": 2.01, "centre's_neighbours": [{"atoms": "Si6–O5", "group": "OH(Al), which leaves", "length_ang": 1.773, "bond_order": 0.5, "charge": -0.87, "hydrogen_bonds_accepted": 0}, {"atoms": "Si6–F7", "group": "F", "length_ang": 1.631, "bond_order": 0.59, "charge": -0.6, "hydrogen_bonds_accepted": 0, "angle_from_the_leaving_atom": 95}, {"atoms": "Si6–F8", "group": "F", "length_ang": 1.647, "bond_order": 0.57, "charge": -0.58, "hydrogen_bonds_accepted": 0, "angle_from_the_leaving_atom": 87}, {"atoms": "Si6–F9", "group": "F", "length_ang": 1.676, "bond_order": 0.55, "charge": -0.63, "hydrogen_bonds_accepted": 0, "angle_from_the_leaving_atom": 169}, {"atoms": "Si6–O10", "group": "OH₂", "length_ang": 2.936, "bond_order": 0.06, "charge": -0.81, "hydrogen_bonds_accepted": 0, "angle_from_the_leaving_atom": 85}, {"atoms": "Si6–O18", "group": "OH", "length_ang": 1.688, "bond_order": 0.66, "charge": -0.86, "hydrogen_bonds_accepted": 1, "angle_from_the_leaving_atom": 88}]}, {"point": "intermediate 3", "what": "an adduct", "molecules": "AlSiH₁₂O₈F₃ + H₂PO₄⁻", "free_energy_at_25_C_kJ_per_mol": {"ωB97M-V": -2.1, "PBE0-D3(BJ)": 8.9, "r²SCAN-D4": -12.0, "LC-ωPBE-D3(BJ)": -6.6, "ωB97M-V in C-PCM": 1.5}, "energy_without_thermal_terms_by_ωB97M-V_kJ_per_mol": -98.5, "centre": "Si6", "centre's_charge": 1.95, "centre's_neighbours": [{"atoms": "Si6–O5", "group": "OH(Al), which leaves", "length_ang": 1.778, "bond_order": 0.49, "charge": -0.86, "hydrogen_bonds_accepted": 0}, {"atoms": "Si6–F7", "group": "F", "length_ang": 1.737, "bond_order": 0.47, "charge": -0.61, "hydrogen_bonds_accepted": 1, "angle_from_the_leaving_atom": 89}, {"atoms": "Si6–F8", "group": "F", "length_ang": 1.689, "bond_order": 0.53, "charge": -0.64, "hydrogen_bonds_accepted": 0, "angle_from_the_leaving_atom": 176}, {"atoms": "Si6–F9", "group": "F", "length_ang": 1.688, "bond_order": 0.52, "charge": -0.64, "hydrogen_bonds_accepted": 0, "angle_from_the_leaving_atom": 91}, {"atoms": "Si6–O10", "group": "OH₂", "length_ang": 1.885, "bond_order": 0.41, "charge": -0.73, "hydrogen_bonds_accepted": 0, "angle_from_the_leaving_atom": 89}, {"atoms": "Si6–O18", "group": "OH", "length_ang": 1.741, "bond_order": 0.57, "charge": -0.89, "hydrogen_bonds_accepted": 1, "angle_from_the_leaving_atom": 89}]}, {"point": "saddle 4", "what": "Between the two ends of its descents, H29 moves from O18 to O13.", "unstable_mode_per_cm": "654i", "that_mode_mostly_changes": ["O13–H29", "O18–H29"], "free_energy_at_25_C_kJ_per_mol": {"ωB97M-V": -6.7, "PBE0-D3(BJ)": 2.5, "r²SCAN-D4": -19.4, "LC-ωPBE-D3(BJ)": -12.6, "ωB97M-V in C-PCM": -5.6}, "energy_without_thermal_terms_by_ωB97M-V_kJ_per_mol": -96.5, "note": "By ωB97M-V, with the thermal terms, it lies under a neighbouring minimum, and so is no barrier from that side.", "centre": "Si6", "centre's_charge": 1.94, "centre's_neighbours": [{"atoms": "Si6–O5", "group": "OH(Al), which leaves", "length_ang": 1.791, "bond_order": 0.49, "charge": -0.86, "hydrogen_bonds_accepted": 0}, {"atoms": "Si6–F7", "group": "F", "length_ang": 1.701, "bond_order": 0.51, "charge": -0.65, "hydrogen_bonds_accepted": 0, "angle_from_the_leaving_atom": 89}, {"atoms": "Si6–F8", "group": "F", "length_ang": 1.696, "bond_order": 0.52, "charge": -0.64, "hydrogen_bonds_accepted": 0, "angle_from_the_leaving_atom": 178}, {"atoms": "Si6–F9", "group": "F", "length_ang": 1.743, "bond_order": 0.46, "charge": -0.61, "hydrogen_bonds_accepted": 1, "angle_from_the_leaving_atom": 91}, {"atoms": "Si6–O10", "group": "OH", "length_ang": 1.759, "bond_order": 0.54, "charge": -0.87, "hydrogen_bonds_accepted": 1, "angle_from_the_leaving_atom": 89}, {"atoms": "Si6–O18", "group": "OH₂", "length_ang": 1.825, "bond_order": 0.47, "charge": -0.78, "hydrogen_bonds_accepted": 0, "angle_from_the_leaving_atom": 89}], "other_changing_bonds": [{"atoms": "O13–H29", "length_ang": 1.22, "bond_order": 0.41}, {"atoms": "O18–H29", "length_ang": 1.196, "bond_order": 0.42}]}, {"point": "intermediate 4", "what": "an adduct", "molecules": "AlSiH₁₂O₈F₃ + H₂PO₄⁻", "free_energy_at_25_C_kJ_per_mol": {"ωB97M-V": 1.7, "PBE0-D3(BJ)": 13.2, "r²SCAN-D4": -7.4, "LC-ωPBE-D3(BJ)": -3.1, "ωB97M-V in C-PCM": 10.1}, "energy_without_thermal_terms_by_ωB97M-V_kJ_per_mol": -102.1, "centre": "Si6", "centre's_charge": 1.93, "centre's_neighbours": [{"atoms": "Si6–O5", "group": "OH(Al), which leaves", "length_ang": 1.81, "bond_order": 0.46, "charge": -0.86, "hydrogen_bonds_accepted": 0}, {"atoms": "Si6–F7", "group": "F", "length_ang": 1.752, "bond_order": 0.46, "charge": -0.62, "hydrogen_bonds_accepted": 1, "angle_from_the_leaving_atom": 88}, {"atoms": "Si6–F8", "group": "F", "length_ang": 1.702, "bond_order": 0.52, "charge": -0.65, "hydrogen_bonds_accepted": 0, "angle_from_the_leaving_atom": 177}, {"atoms": "Si6–F9", "group": "F", "length_ang": 1.705, "bond_order": 0.51, "charge": -0.65, "hydrogen_bonds_accepted": 0, "angle_from_the_leaving_atom": 88}, {"atoms": "Si6–O10", "group": "OH", "length_ang": 1.781, "bond_order": 0.52, "charge": -0.87, "hydrogen_bonds_accepted": 1, "angle_from_the_leaving_atom": 90}, {"atoms": "Si6–O18", "group": "OH", "length_ang": 1.766, "bond_order": 0.54, "charge": -0.88, "hydrogen_bonds_accepted": 1, "angle_from_the_leaving_atom": 89}]}, {"point": "saddle 5", "what": "Between the two ends of its descents, Si6–O5 breaks.", "unstable_mode_per_cm": "30i", "that_mode_mostly_changes": ["O5–Si6"], "free_energy_at_25_C_kJ_per_mol": {"ωB97M-V": 32.4, "PBE0-D3(BJ)": 42.7, "r²SCAN-D4": 25.0, "LC-ωPBE-D3(BJ)": 32.6, "ωB97M-V in C-PCM": 41.3}, "energy_without_thermal_terms_by_ωB97M-V_kJ_per_mol": -62.6, "centre": "Si6", "centre's_charge": 2.0, "centre's_neighbours": [{"atoms": "Si6–O5", "group": "OH(Al), which leaves", "length_ang": 3.258, "bond_order": 0.03, "charge": -0.89, "hydrogen_bonds_accepted": 1}, {"atoms": "Si6–F7", "group": "F", "length_ang": 1.674, "bond_order": 0.54, "charge": -0.59, "hydrogen_bonds_accepted": 1, "angle_from_the_leaving_atom": 75}, {"atoms": "Si6–F8", "group": "F", "length_ang": 1.685, "bond_order": 0.54, "charge": -0.63, "hydrogen_bonds_accepted": 0, "angle_from_the_leaving_atom": 80}, {"atoms": "Si6–F9", "group": "F", "length_ang": 1.633, "bond_order": 0.59, "charge": -0.61, "hydrogen_bonds_accepted": 0, "angle_from_the_leaving_atom": 176}, {"atoms": "Si6–O10", "group": "OH", "length_ang": 1.704, "bond_order": 0.64, "charge": -0.88, "hydrogen_bonds_accepted": 1, "angle_from_the_leaving_atom": 74}, {"atoms": "Si6–O18", "group": "OH", "length_ang": 1.719, "bond_order": 0.61, "charge": -0.89, "hydrogen_bonds_accepted": 1, "angle_from_the_leaving_atom": 84}]}, {"point": "the products' complex", "molecules": "SiH₂O₂F₃⁻ + AlH₅O₄ + H₃PO₄ + 2 H₂O", "free_energy_at_25_C_kJ_per_mol": {"ωB97M-V": 3.5, "PBE0-D3(BJ)": -2.8, "r²SCAN-D4": -9.8, "LC-ωPBE-D3(BJ)": 0.2, "ωB97M-V in C-PCM": 4.0}, "energy_without_thermal_terms_by_ωB97M-V_kJ_per_mol": -74.3, "centre": "Si6", "centre's_charge": 1.99, "centre's_neighbours": [{"atoms": "Si6–O5", "group": "OH(Al), which leaves", "length_ang": 5.031, "bond_order": 0, "charge": -0.89, "hydrogen_bonds_accepted": 1}, {"atoms": "Si6–F7", "group": "F", "length_ang": 1.728, "bond_order": 0.48, "charge": -0.62, "hydrogen_bonds_accepted": 1}, {"atoms": "Si6–F8", "group": "F", "length_ang": 1.719, "bond_order": 0.47, "charge": -0.61, "hydrogen_bonds_accepted": 1}, {"atoms": "Si6–F9", "group": "F", "length_ang": 1.651, "bond_order": 0.57, "charge": -0.59, "hydrogen_bonds_accepted": 1}, {"atoms": "Si6–O10", "group": "OH", "length_ang": 1.657, "bond_order": 0.73, "charge": -0.92, "hydrogen_bonds_accepted": 0}, {"atoms": "Si6–O18", "group": "OH", "length_ang": 1.656, "bond_order": 0.71, "charge": -0.87, "hydrogen_bonds_accepted": 1}]}], "barrier": {"at_25_C_kJ_per_mol": {"ωB97M-V": 37.0, "PBE0-D3(BJ)": 53.9, "r²SCAN-D4": 41.0, "LC-ωPBE-D3(BJ)": 40.2, "ωB97M-V in C-PCM": 45.3}, "range_over_the_methods_kJ_per_mol": 16.9, "that_range_as_percent_of_ωB97M-V's_barrier": 46, "by_ωB97M-V_it_runs": "from intermediate 1 to saddle 5", "its_parts_by_ωB97M-V_kJ_per_mol": {"energy_in_a_vacuum": -46.3, "the_continuum": 84.7, "zero_point_energy": -2.8, "thermal_enthalpy": -1.7, "minus_T_times_entropy": 3.1}, "the_same_rise_by_the_structures'_B3LYP-D4_kJ_per_mol": 45.0}, "rates": [{"celsius": 25, "barrier_by_ωB97M-V_kJ_per_mol": 37.0, "log10_of_the_rate_per_second_with_1_mol_per_L_of_etchant": {"ωB97M-V": 6.3, "PBE0-D3(BJ)": 3.4, "r²SCAN-D4": 5.6, "LC-ωPBE-D3(BJ)": 5.7, "ωB97M-V in C-PCM": 4.9}}, {"celsius": 80, "barrier_by_ωB97M-V_kJ_per_mol": 47.2, "log10_of_the_rate_per_second_with_1_mol_per_L_of_etchant": {"ωB97M-V": 5.9, "PBE0-D3(BJ)": 4.4, "r²SCAN-D4": 6.6, "LC-ωPBE-D3(BJ)": 5.9, "ωB97M-V in C-PCM": 4.6}}, {"celsius": 160, "barrier_by_ωB97M-V_kJ_per_mol": 68.6, "log10_of_the_rate_per_second_with_1_mol_per_L_of_etchant": {"ωB97M-V": 4.7, "PBE0-D3(BJ)": 3.4, "r²SCAN-D4": 5.6, "LC-ωPBE-D3(BJ)": 4.6, "ωB97M-V in C-PCM": 3.6}}], "another_path": {"mechanism": "associative: the centre takes a new group, and the bond breaks afterwards", "points": ["the reactants' complex", "saddle 1", "intermediate 1", "saddle 2", "intermediate 2", {"point": "saddle 6", "what": "Between the two ends of its descents, Si6–O5 breaks and H27 moves from O16 to O1.", "unstable_mode_per_cm": "166i", "that_mode_mostly_changes": ["O5–Si6"], "free_energy_at_25_C_kJ_per_mol": {"ωB97M-V": 41.2, "PBE0-D3(BJ)": 45.8, "r²SCAN-D4": 26.9, "LC-ωPBE-D3(BJ)": 39.5, "ωB97M-V in C-PCM": 54.5}, "energy_without_thermal_terms_by_ωB97M-V_kJ_per_mol": -48.3, "centre": "Si6", "centre's_charge": 1.99, "centre's_neighbours": [{"atoms": "Si6–O5", "group": "OH(Al), which leaves", "length_ang": 2.164, "bond_order": 0.27, "charge": -0.84, "hydrogen_bonds_accepted": 1}, {"atoms": "Si6–F7", "group": "F", "length_ang": 1.622, "bond_order": 0.6, "charge": -0.59, "hydrogen_bonds_accepted": 0, "angle_from_the_leaving_atom": 81}, {"atoms": "Si6–F8", "group": "F", "length_ang": 1.626, "bond_order": 0.6, "charge": -0.59, "hydrogen_bonds_accepted": 0, "angle_from_the_leaving_atom": 80}, {"atoms": "Si6–F9", "group": "F", "length_ang": 1.662, "bond_order": 0.56, "charge": -0.63, "hydrogen_bonds_accepted": 0, "angle_from_the_leaving_atom": 169}, {"atoms": "Si6–O16", "group": "O", "length_ang": 1.588, "bond_order": 0.92, "charge": -1.05, "hydrogen_bonds_accepted": 2, "angle_from_the_leaving_atom": 89}], "other_changing_bonds": [{"atoms": "O1–H27", "length_ang": 1.09, "bond_order": 0.54}, {"atoms": "O16–H27", "length_ang": 1.359, "bond_order": 0.28}]}, "the products' complex"], "barrier_at_25_C_kJ_per_mol": {"ωB97M-V": 45.9, "PBE0-D3(BJ)": 57.0, "r²SCAN-D4": 42.9, "LC-ωPBE-D3(BJ)": 47.1, "ωB97M-V in C-PCM": 58.5}}, "other_minima": [{"point": "intermediate 5", "what": "an adduct", "molecules": "AlSiH₆O₅F₃ + H₂PO₄⁻ + 3 H₂O", "free_energy_at_25_C_kJ_per_mol": {"ωB97M-V": 10.6, "PBE0-D3(BJ)": 2.3, "r²SCAN-D4": -0.9, "LC-ωPBE-D3(BJ)": 6.1, "ωB97M-V in C-PCM": 10.9}, "energy_without_thermal_terms_by_ωB97M-V_kJ_per_mol": -71.4, "centre": "Si6", "centre's_charge": 2.02, "centre's_neighbours": [{"atoms": "Si6–O5", "group": "O(Al), which leaves", "length_ang": 1.599, "bond_order": 0.8, "charge": -1.07, "hydrogen_bonds_accepted": 0}, {"atoms": "Si6–F7", "group": "F", "length_ang": 1.678, "bond_order": 0.55, "charge": -0.63, "hydrogen_bonds_accepted": 0, "angle_from_the_leaving_atom": 98}, {"atoms": "Si6–F8", "group": "F", "length_ang": 1.649, "bond_order": 0.56, "charge": -0.58, "hydrogen_bonds_accepted": 1, "angle_from_the_leaving_atom": 121}, {"atoms": "Si6–F9", "group": "F", "length_ang": 1.631, "bond_order": 0.6, "charge": -0.6, "hydrogen_bonds_accepted": 0, "angle_from_the_leaving_atom": 118}, {"atoms": "Si6–O18", "group": "OH₂", "length_ang": 1.896, "bond_order": 0.41, "charge": -0.72, "hydrogen_bonds_accepted": 0, "angle_from_the_leaving_atom": 94}], "imaginary_modes_counted_as_real_per_cm": ["16i"]}], "ways_into_side_wells": [{"from": "intermediate 1", "to": "intermediate 5", "point": "saddle 7", "what": "Between the two ends of its descents, H32 moves from O16 to O18.", "unstable_mode_per_cm": "479i", "that_mode_mostly_changes": ["O16–H32", "O18–H32"], "free_energy_at_25_C_kJ_per_mol": {"ωB97M-V": 14.1, "PBE0-D3(BJ)": 2.9, "r²SCAN-D4": -5.2, "LC-ωPBE-D3(BJ)": 7.7, "ωB97M-V in C-PCM": 20.6}, "energy_without_thermal_terms_by_ωB97M-V_kJ_per_mol": -69.2, "centre": "Si6", "centre's_charge": 2.0, "centre's_neighbours": [{"atoms": "Si6–O5", "group": "O(Al), which leaves", "length_ang": 1.612, "bond_order": 0.78, "charge": -1.07, "hydrogen_bonds_accepted": 0}, {"atoms": "Si6–F7", "group": "F", "length_ang": 1.637, "bond_order": 0.61, "charge": -0.6, "hydrogen_bonds_accepted": 0, "angle_from_the_leaving_atom": 119}, {"atoms": "Si6–F8", "group": "F", "length_ang": 1.726, "bond_order": 0.47, "charge": -0.61, "hydrogen_bonds_accepted": 1, "angle_from_the_leaving_atom": 95}, {"atoms": "Si6–F9", "group": "F", "length_ang": 1.718, "bond_order": 0.49, "charge": -0.62, "hydrogen_bonds_accepted": 1, "angle_from_the_leaving_atom": 96}, {"atoms": "Si6–O18", "group": "OH₂", "length_ang": 1.724, "bond_order": 0.58, "charge": -0.77, "hydrogen_bonds_accepted": 0, "angle_from_the_leaving_atom": 118}], "other_changing_bonds": [{"atoms": "O16–H32", "length_ang": 1.227, "bond_order": 0.4}, {"atoms": "O18–H32", "length_ang": 1.186, "bond_order": 0.43}]}], "net_reaction": {"about": "That bond's reaction with the neutral reagent, between separate molecules in the continuum with no explicit water, each at 1 mol/L but for water, which is pure. Against eight measured equilibria, ωB97M-V's net reactions are 28 kJ/mol (109%) too favourable for the four in which HF replaces a borate's OH, and 6 (47%) off on average for the rest.", "smiles": "O + [OH][Al-]([OH])([OH])[O][Si](F)(F)F >> O[Si](F)(F)F + [OH][Al-]([OH])([OH])[OH]", "free_energy_at_25_C_kJ_per_mol": {"ωB97M-V": 41.5, "PBE0-D3(BJ)": 41.9, "r²SCAN-D4": 41.4, "LC-ωPBE-D3(BJ)": 42.9, "CCSD(T)": 42.7, "ωB97M-V in C-PCM": 47.9}, "energy_without_thermal_terms_by_ωB97M-V_kJ_per_mol": 60.5}, "other_saddles_or_held_points": {"about": "These are the structures' own B3LYP-D4 energies, with no thermal terms, above the reactants' complex. None is on the paths above.", "list": [{"between": ["the reactants' complex", "intermediate 5"], "is_a_saddle": true, "energy_kJ_per_mol": 11.2, "changing_bonds_ang": ["Si–O 2.46"]}, {"between": ["intermediate 2", "a side reaction's product"], "is_a_saddle": true, "energy_kJ_per_mol": 12.4, "changing_bonds_ang": ["Al–F 2.74", "O–H 1.41", "O–H 1.26", "O–H 1.17", "O–H 1.07"]}, {"between": ["intermediate 5", "intermediate 2"], "is_a_saddle": true, "energy_kJ_per_mol": 41.3, "changing_bonds_ang": ["O–H 1.19", "O–H 1.03", "O–H 1.23", "O–H 1.55"]}, {"between": ["the products' complex", "intermediate 3"], "is_a_saddle": true, "energy_kJ_per_mol": 53.9, "changing_bonds_ang": ["O–Si 3.03"]}]}, "starts_in_the_search": 8797, "doubts": ["Some of these results are doubtful; see the notes after them."], "series": ["SiF₃ bound to a metal through O, in which what changes is the group that leaves", "SiF₃–OAl(OH)₃⁻ with each etchant"], "structures_ang": {"the separate cluster": ["O 0.251 -2.319 -0.936", "Al 0.578 -0.609 -0.702", "O 2.330 -0.507 -0.770", "O -0.281 0.478 -1.791", "O -0.008 -0.087 0.903", "Si -0.920 0.915 1.673", "F -2.454 0.888 1.229", "F -0.944 0.640 3.246", "F -0.482 2.444 1.530", "H -0.675 -2.593 -0.948", "H 2.725 0.372 -0.695", "H -0.120 0.378 -2.739"], "the reactants' complex": ["O 0.629 -1.211 -0.916", "Al 0.352 0.348 -1.809", "O 1.847 1.142 -2.196", "O -0.727 -0.164 -3.085", "O -0.503 1.366 -0.631", "Si -0.288 2.448 0.484", "F 0.288 3.827 -0.065", "F -1.655 2.808 1.216", "F 0.715 2.006 1.638", "O 2.497 -1.118 0.821", "O -3.118 0.015 -0.378", "P -2.922 -1.565 -0.656", "O -4.188 -2.253 -0.286", "O -2.716 -1.680 -2.235", "O -1.641 -1.995 0.044", "O -1.328 -0.870 2.509", "O 3.558 1.249 -0.088", "O 1.282 -0.769 3.236", "H 1.367 -1.211 -0.194", "H 2.948 1.290 -0.869", "H -1.077 0.503 -3.691", "H 2.091 -0.992 1.717", "H 1.413 -1.520 3.834", "H -2.287 0.527 -0.464", "H -0.228 -1.590 -0.514", "H -1.953 -1.124 -2.594", "H -1.837 -0.047 2.501", "H -1.450 -1.263 1.608", "H 2.929 -0.256 0.598", "H 2.343 0.863 -2.978", "H 3.338 2.026 0.448", "H 0.319 -0.792 2.998"], "saddle 1": ["O 0.396 -1.575 1.379", "Al -0.586 -0.530 0.195", "O -0.538 -1.755 -1.188", "O -1.733 0.563 -1.011", "O -0.970 0.719 1.476", "Si -0.824 1.334 2.916", "F -2.142 2.337 2.984", "F -1.243 0.504 4.245", "F 0.235 2.515 3.241", "O -2.338 -1.436 0.795", "O 0.041 -1.316 -3.578", "P 0.345 0.226 -3.768", "O 0.706 0.346 -5.331", "O -0.900 1.028 -3.454", "O 1.590 0.624 -3.016", "O 0.958 0.476 -0.430", "O 2.783 1.269 1.386", "O 0.969 0.128 3.100", "H 1.155 -2.034 0.995", "H 2.273 0.889 2.140", "H -1.431 0.755 -1.956", "H -2.545 -1.361 1.741", "H -0.054 0.207 -5.921", "H -0.216 -1.528 -2.570", "H 0.802 -0.681 2.453", "H -1.932 1.420 -0.604", "H 1.263 0.531 -1.379", "H 1.685 0.765 0.181", "H -2.408 -2.379 0.577", "H -0.105 -2.582 -0.939", "H 3.607 0.760 1.355", "H 1.157 -0.218 3.985"], "intermediate 1": ["O -2.022 -1.880 -1.332", "Al -0.582 -0.774 -0.480", "O -1.206 -1.532 1.171", "O -1.707 0.664 -0.391", "O 0.853 0.083 0.211", "Si 2.394 0.375 -0.221", "F 2.780 0.260 -1.819", "F 2.828 -1.354 -0.110", "F 2.140 2.064 -0.451", "O -0.208 2.346 -1.962", "O -1.698 0.090 3.048", "P -1.107 1.486 2.909", "O -1.189 2.382 4.100", "O 0.436 1.342 2.494", "O -1.795 2.206 1.661", "O -0.153 -0.315 -2.371", "O 0.528 -2.398 -0.687", "O 3.572 0.731 0.898", "H -2.297 -2.695 -0.880", "H -0.673 -2.254 1.538", "H -2.605 0.512 -0.715", "H -0.860 1.969 -1.323", "H -1.936 -2.097 -2.275", "H -1.413 -0.879 1.948", "H -1.791 1.609 0.828", "H 0.575 0.845 1.627", "H 0.653 -0.682 -2.769", "H -0.099 0.676 -2.469", "H 1.485 -2.199 -0.513", "H 0.473 -2.938 -1.491", "H 4.006 -0.051 1.265", "H 0.619 2.408 -1.442"], "saddle 2": ["O -1.514 -1.751 -1.405", "Al -0.192 -0.577 -0.488", "O -0.803 -1.166 1.150", "O -1.273 0.895 -0.576", "O 1.293 0.396 0.193", "Si 2.766 0.845 -0.443", "F 3.229 -0.814 -0.683", "F 2.482 2.503 -0.235", "F 4.045 0.970 0.572", "O -3.224 -2.163 0.590", "O -1.419 0.579 2.921", "P -0.631 1.932 2.628", "O -0.778 2.865 3.780", "O 0.817 1.548 2.269", "O -1.303 2.554 1.332", "O 0.402 -0.212 -2.399", "O 1.013 -2.143 -0.616", "O 2.840 1.010 -2.112", "H -1.840 -1.497 -2.282", "H -0.262 -1.856 1.558", "H -2.196 0.704 -0.790", "H -2.402 -1.780 1.002", "H -2.308 -1.955 -0.836", "H -1.189 -0.151 2.232", "H -1.296 1.894 0.522", "H 1.033 0.957 1.180", "H 1.304 0.176 -2.520", "H -0.205 0.423 -2.814", "H 1.960 -1.862 -0.668", "H 0.854 -2.763 -1.345", "H 2.703 1.920 -2.418", "H -3.905 -1.482 0.697"], "intermediate 2": ["O -1.601 2.947 -1.667", "Al -0.890 1.701 -0.705", "O -1.000 2.103 1.003", "O -1.688 0.073 -0.773", "O 0.873 1.364 -1.029", "Si 1.521 0.937 -2.547", "F -0.081 0.935 -3.124", "F 1.887 2.114 -3.617", "F 3.082 1.012 -1.917", "O -1.425 -2.645 2.109", "O 0.107 0.412 2.597", "P 1.363 -0.303 1.961", "O 2.080 0.641 1.016", "O 1.004 -1.648 1.380", "O 2.242 -0.508 3.289", "O 1.665 -0.670 -2.960", "O -0.094 -1.913 -1.093", "O -3.115 -0.733 1.215", "H -1.532 2.869 -2.628", "H -0.807 3.012 1.271", "H -2.288 -0.190 0.011", "H -0.523 -2.322 1.855", "H 2.970 -1.142 3.180", "H 0.393 -1.844 -0.233", "H -1.548 -3.468 1.613", "H -0.340 1.104 1.988", "H 2.543 -1.047 -2.796", "H -1.084 -0.741 -0.947", "H 0.546 -1.642 -1.783", "H 1.439 1.098 -0.167", "H -2.527 -1.446 1.587", "H -3.175 -0.062 1.912"], "saddle 3": ["O 2.104 1.090 -0.600", "Al 1.806 -0.628 -0.338", "O 0.848 -1.284 -1.671", "O 3.319 -1.426 -0.021", "O 0.587 -0.845 0.992", "Si 0.399 -0.088 2.584", "F 0.539 -1.481 3.422", "F 1.941 0.460 2.395", "F 0.244 0.896 3.932", "O 0.326 2.425 1.069", "O -1.554 -0.673 -2.144", "P -2.417 0.323 -1.301", "O -2.680 -0.304 0.124", "O -1.542 1.597 -1.010", "O -3.704 0.590 -1.987", "O -1.208 -2.720 0.578", "O 0.494 2.148 -2.439", "O -1.230 0.136 2.208", "H 1.188 1.763 -1.833", "H 1.283 -1.390 -2.529", "H 3.311 -2.377 0.151", "H 1.035 2.058 0.494", "H -0.484 2.212 0.573", "H -0.568 -0.887 -1.889", "H 3.008 1.420 -0.503", "H -0.102 -1.557 0.800", "H -1.959 -2.175 0.276", "H -0.972 -3.269 -0.185", "H -2.050 -0.077 0.889", "H 0.538 1.624 -3.253", "H -0.766 1.804 -1.657", "H -1.734 0.632 2.871"], "intermediate 3": ["O -1.666 -1.690 -0.846", "Al 0.232 -1.133 -0.663", "O 0.592 -2.706 -1.848", "O 1.965 -0.546 -0.688", "O -0.480 0.371 0.248", "Si -1.373 0.703 1.749", "F -0.138 1.843 2.190", "F -2.133 0.982 3.232", "F -2.240 1.937 0.991", "O -0.313 -0.594 2.613", "O 1.944 4.161 -1.769", "P 1.479 2.952 -1.026", "O 2.622 1.856 -1.032", "O 0.174 2.300 -1.472", "O 1.299 3.399 0.514", "O 0.007 -0.149 -2.360", "O 0.437 -2.149 0.862", "O -2.496 -0.554 1.312", "H -1.848 -2.639 -0.925", "H 1.190 -2.547 -2.598", "H 2.322 0.863 -0.871", "H -2.977 -0.953 2.049", "H 0.054 -1.331 1.914", "H 0.927 -3.502 -1.401", "H -2.135 -1.356 -0.010", "H 2.491 -0.889 0.047", "H -0.853 -0.269 -2.793", "H 0.107 0.843 -2.200", "H 0.455 -0.212 3.066", "H -0.102 -2.950 0.922", "H 0.799 2.772 1.089", "H -0.341 1.187 -0.297"], "saddle 4": ["O 0.898 -1.198 -2.417", "Al 0.541 0.539 -1.557", "O 1.225 1.325 -3.019", "O 0.160 2.193 -0.603", "O -0.097 -0.523 -0.080", "Si -1.271 -1.826 0.284", "F -0.058 -2.655 1.143", "F -2.399 -3.032 0.673", "F -0.796 -2.703 -1.146", "O -2.482 -0.945 -0.638", "O 1.832 1.528 3.930", "P 0.979 1.124 2.620", "O -0.348 0.529 3.149", "O 1.746 0.067 1.825", "O 0.795 2.429 1.873", "O 2.274 0.485 -0.651", "O -1.280 0.590 -2.195", "O -1.724 -0.934 1.810", "H 0.859 -1.222 -3.385", "H 1.205 2.290 -3.010", "H -0.753 2.507 -0.692", "H -3.172 -1.519 -0.996", "H 0.412 2.289 0.385", "H 2.008 0.781 4.526", "H 0.305 -1.911 -2.069", "H 0.558 -0.476 0.658", "H 2.872 1.216 -0.873", "H 2.239 0.401 0.358", "H -1.009 -0.218 2.448", "H -1.408 0.398 -3.137", "H -1.891 -0.040 -1.646", "H -2.220 -1.491 2.429"], "intermediate 4": ["O -1.559 -1.807 -0.780", "Al 0.266 -1.106 -0.702", "O 0.684 -2.691 -1.803", "O 2.009 -0.583 -0.747", "O -0.389 0.349 0.285", "Si -1.369 0.641 1.779", "F -0.192 1.853 2.241", "F -2.273 0.993 3.177", "F -2.211 1.849 0.919", "O -0.422 -0.587 2.655", "O 1.956 4.190 -1.671", "P 1.472 2.966 -0.966", "O 2.617 1.869 -0.984", "O 0.174 2.330 -1.452", "O 1.272 3.375 0.580", "O 0.023 -0.092 -2.361", "O 0.488 -2.119 0.915", "O -2.503 -0.603 1.247", "H -2.063 -1.378 0.011", "H 1.627 -2.906 -1.897", "H 2.331 0.876 -0.869", "H -2.838 -1.156 1.965", "H 0.141 -1.556 1.728", "H 0.215 -3.527 -1.648", "H -2.090 -1.665 -1.579", "H 2.535 -0.918 -0.009", "H -0.783 -0.227 -2.882", "H 0.094 0.902 -2.180", "H 0.285 -0.194 3.185", "H 0.070 -2.993 0.964", "H 0.752 2.748 1.141", "H -0.321 1.168 -0.261"], "saddle 5": ["O 2.025 2.390 -0.869", "Al 1.048 0.878 -0.893", "O 2.064 0.325 -2.556", "O 2.429 -0.114 0.081", "O 0.028 1.085 0.620", "Si 0.053 -1.634 2.415", "F -1.535 -1.462 1.915", "F -0.309 -0.507 3.613", "F 0.004 -2.941 3.392", "O 1.659 -1.065 2.397", "O -3.587 -0.838 0.285", "P -3.254 0.494 -0.562", "O -4.563 1.116 -0.922", "O -2.446 1.427 0.424", "O -2.345 0.097 -1.724", "O -0.305 1.634 -2.128", "O 0.105 -0.813 -1.226", "O 0.329 -2.405 0.903", "H 2.149 -0.621 -2.755", "H 2.943 0.719 -2.676", "H 2.175 -0.475 0.985", "H -1.404 1.264 0.499", "H 2.918 -0.814 -0.378", "H -2.824 -1.157 0.814", "H 1.527 3.217 -0.894", "H 0.370 1.733 1.249", "H -1.197 1.166 -2.063", "H -0.475 2.583 -2.024", "H 1.883 -0.469 3.128", "H 0.154 -1.441 -0.449", "H -0.866 -0.662 -1.396", "H 1.243 -2.708 0.793"], "the products' complex": ["O 1.285 -0.578 -1.847", "Al 0.345 -2.066 -1.340", "O 0.982 -3.326 -2.354", "O 0.537 -2.284 0.394", "O -1.354 -1.656 -1.611", "Si 0.698 1.169 2.010", "F 2.129 0.216 1.838", "F -0.686 2.181 2.126", "F 1.248 2.134 0.789", "O 1.092 1.574 3.569", "O -2.321 0.581 -1.151", "P -3.243 0.814 0.097", "O -2.791 -0.205 1.205", "O -2.866 2.269 0.606", "O -4.693 0.729 -0.179", "O 0.109 1.738 -1.764", "O 3.466 -0.220 -0.475", "O -0.271 -0.110 1.606", "H 2.170 -0.426 -1.377", "H 0.757 -4.242 -2.147", "H 1.381 -2.635 0.712", "H 1.912 1.171 3.889", "H -2.019 2.318 1.118", "H -1.946 -0.398 -1.333", "H 0.810 0.322 -1.858", "H -1.809 -2.075 -2.354", "H -0.811 1.486 -1.526", "H 0.489 2.091 -0.939", "H -1.785 -0.186 1.404", "H 3.069 -0.004 0.397", "H 3.982 0.562 -0.725", "H 0.136 -0.944 1.219"], "saddle 6": ["O -0.469 -0.057 -2.113", "Al 0.428 0.721 -0.616", "O 1.365 1.608 0.656", "O 2.056 -0.186 -1.266", "O -0.033 -0.745 0.480", "Si -1.492 -2.298 0.098", "F -2.499 -1.135 0.613", "F -0.625 -3.021 1.268", "F -2.666 -3.474 0.119", "O -1.229 1.613 -0.189", "O 0.650 2.011 3.066", "P -0.816 1.429 3.301", "O -1.753 2.028 2.264", "O -1.183 1.601 4.739", "O -0.680 -0.145 3.007", "O -1.023 -2.333 -1.419", "O 0.867 2.224 -1.907", "O 1.597 -2.708 -1.825", "H -0.021 -0.047 -2.972", "H 2.084 2.189 0.378", "H 2.818 -0.126 -0.668", "H -2.023 1.222 -0.585", "H -0.460 -0.348 2.049", "H 0.917 3.110 -1.510", "H -1.445 1.782 0.805", "H 1.745 -2.956 -2.750", "H -0.730 -1.090 -1.885", "H 1.952 -1.160 -1.514", "H 0.318 2.322 -2.703", "H 0.777 -1.230 0.696", "H 0.967 1.879 2.092", "H 0.606 -2.678 -1.709"], "intermediate 5": ["O 0.649 -1.208 -0.724", "Al 0.701 0.417 -1.581", "O 2.307 0.646 -2.238", "O -0.602 0.218 -2.737", "O 0.463 1.647 -0.392", "Si -0.328 2.197 0.884", "F -1.019 3.545 0.162", "F -1.837 1.640 1.246", "F 0.481 3.154 1.929", "O 2.320 -0.718 1.297", "O -3.500 -0.249 -0.030", "P -2.962 -1.610 -0.709", "O -4.086 -2.587 -0.675", "O -2.656 -1.250 -2.224", "O -1.664 -1.997 -0.012", "O -1.296 -1.253 2.528", "O 4.124 0.499 -0.252", "O 0.230 0.771 2.002", "H 1.250 -1.233 0.072", "H 3.510 0.599 -1.030", "H -0.851 0.967 -3.296", "H 2.714 -1.319 1.946", "H 1.089 0.317 1.774", "H -2.812 0.347 0.324", "H -0.281 -1.545 -0.440", "H -1.844 -0.659 -2.399", "H -1.505 -1.588 1.614", "H -2.152 -1.016 2.916", "H 3.071 -0.273 0.811", "H 2.574 0.114 -3.000", "H 4.337 1.403 0.024", "H -0.425 0.022 2.210"], "saddle 7": ["O 0.638 -1.174 -0.728", "Al 0.603 0.385 -1.711", "O 2.229 0.689 -2.283", "O -0.584 -0.035 -2.934", "O 0.119 1.667 -0.656", "Si -0.037 1.996 0.915", "F -0.470 3.503 1.383", "F -1.709 1.577 1.004", "F 1.600 2.458 1.158", "O 2.318 -0.787 1.320", "O -3.341 -0.077 -0.281", "P -2.933 -1.573 -0.693", "O -4.119 -2.455 -0.513", "O -2.584 -1.516 -2.239", "O -1.668 -1.938 0.087", "O -1.314 -1.074 2.485", "O 3.701 1.086 -0.017", "O 0.231 0.721 2.044", "H 1.272 -1.190 0.044", "H 3.280 0.929 -0.901", "H -0.883 0.654 -3.543", "H 2.806 -1.443 1.838", "H 1.113 0.261 1.972", "H -2.634 0.472 0.136", "H -0.271 -1.513 -0.400", "H -1.798 -0.923 -2.500", "H -1.523 -1.460 1.565", "H -2.155 -0.753 2.851", "H 2.988 -0.196 0.876", "H 2.599 0.096 -2.951", "H 3.099 1.736 0.398", "H -0.570 -0.122 2.272"]}, "notes_on_the_results": {"doubts": ["For saddle 5: the surface is so flat that the vibrations don't confirm it as a saddle."]}, "run_times": ["search by a learned potential (OrbMol-v2) plus a model of solvation (32 atoms): 607 s on 32 vCPUs (AMD EPYC).", "convergence of saddles, with the descents to their ends, by B3LYP-D4 in C-PCM water, in PySCF, 14 runs (32 atoms): 454 to 1,837 s each on 16 vCPUs (AMD EPYC, Intel Xeon).", "relaxation of the lowest candidates by B3LYP-D4 in C-PCM water, in PySCF, 16 runs (32 atoms): 65 to 1,274 s each on 16 vCPUs (AMD EPYC, Intel Xeon).", "search by a learned potential (OrbMol-v2) plus a model of solvation, 5 runs (12 to 32 atoms): 114 to 4,026 s each on 16 vCPUs (AMD EPYC, Intel Xeon).", "vibrations by B3LYP-D4 in C-PCM water, in PySCF, 17 runs (32 atoms): 1,061 to 1,947 s each on 32 vCPUs (AMD EPYC, Intel Xeon).", "def2-TZVPD single points in PySCF, in four functionals in SMD water, and in ωB97M-V also in C-PCM and a vacuum, 24 runs (32 atoms): 1,482 to 2,114 s each on 8 vCPUs (AMD EPYC, Intel Xeon).", "relaxation of the lowest candidates by B3LYP-D4 in C-PCM water, in PySCF, 4 runs (3 to 12 atoms): 16 to 365 s each on 4 vCPUs (AMD EPYC).", "vibrations by B3LYP-D4 in C-PCM water, in PySCF, 3 runs (12 to 20 atoms): 115 to 352 s each on 16 vCPUs (AMD EPYC, Intel Xeon).", "relaxation of the lowest candidates by B3LYP-D4 in C-PCM water, in PySCF, 2 runs (20 atoms): 146 to 182 s each on 8 vCPUs (AMD EPYC).", "def2-TZVPD single points in PySCF, in four functionals in SMD water, and in ωB97M-V also in C-PCM and a vacuum, 6 runs (3 to 20 atoms): 18 to 464 s each on 4 vCPUs (AMD EPYC, Intel Xeon).", "search by a learned potential (OrbMol-v2) plus a model of solvation, 3 runs (3 to 9 atoms): 10 to 176 s each on 4 vCPUs (AMD EPYC).", "vibrations by B3LYP-D4 in C-PCM water, in PySCF, 3 runs (3 to 9 atoms): 7 to 126 s each on 4 vCPUs (AMD EPYC, Intel Xeon)."]}